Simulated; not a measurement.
{"material": "AlN with Ca on 16.7% of the cation sites and Ti on 16.7% of the cation sites, as a (0001) film at +2% biaxial strain", "wanted": "its permittivity, stiffness and piezoelectric constants", "series": ["AlN with 8 X on cation sites and 8 Ti on cation sites, in a cell of 48 formula units, as a film at +2% strain: the element X changes", "AlN with n Ca on cation sites and n Ti on cation sites, in a cell of 48 formula units, as a film at +2% strain: the number n changes", "AlN with 8 Ca on cation sites and 8 Ti on cation sites, in a cell of 48 formula units, as a film: the strain changes", "AlN with 8 Ca on cation sites and 8 X on cation sites, in a cell of 48 formula units, as a film at +2% strain: the element X changes"], "method": "Plane-wave PAW DFT in our DFT code, at 0 K, in a neutral periodic cell of 48 formula units, Al32Ca8Ti8N48, with a smooth cutoff centred at 570 eV (510 in HSE06). Structures were searched with the learned potential PET-MAD, and relaxed on the forces of r²SCAN+rVV10. The cations are in one fixed quasi-random arrangement. The film is a bulk cell with no surfaces, whose plane is held at this strain from the same composition's stress-free wurtzite phase (positive is tensile). Its height is free. Values in r²SCAN, PBEsol and LDA are each relaxed again in that functional, on its own lattice. Gaps are between the last filled and the first empty level on four k-points that include Γ, after a search for lower electronic states, and HSE06's are on the r²SCAN+rVV10 structures. Optical permittivities and Born charges are by perturbation theory, on k-points that our DFT code refines. The ions' harmonic response, the stiffness and the Berry phases are by finite differences on the k-point (¼, ¼, ¼).", "definitions": "Permittivities are relative and at fixed strain, stiffnesses are at fixed field, and piezoelectric constants are the proper ones. All are those of one domain, with no part from moving walls, hopping defects or a change of phase. Axis 3 is c, from a cation to the anion that it bonds along c, and the tensors are averaged about it. d33f = e33/C33 and e31f = e31 − e33·C13/C33 are a clamped film's, kt² = e33²/(e33² + ε₀·ε33·C33), and the sound speed is the longitudinal one at open circuit. Stiffnesses are the slopes of the stress in the strained state, and C13 is that of σ3. The effective polar frequency is that at which one vibration with all the Born charges' strength would give the ions' part of the permittivity. The shifts are means along axis 3, for a field or a strain along it, and linearity is tested only there. Coordinations are Hoppe's effective ones.", "known_errors": ["Mean errors of r²SCAN+rVV10 against measurements at room temperature, with marks that were set beforehand: undoped wurtzites' stiffness, 5% on 15 values (mark 10%); undoped wurtzites' piezoelectric constants, 17% on 6 values (mark 20%); undoped wurtzites' static permittivity, 8% on 5 values (mark 15%); AlScN's stiffness, 5% on 14 values (mark 10%) and 8% on 6 changes with doping (mark 50%); AlScN's piezoelectric constants e, 10% on 11 values (mark 20%) and 22% on 2 changes with doping (mark 50%); AlScN's piezoelectric constants d, 13% on 7 values (mark 30%); d33 in wurtzite alloys other than AlScN, 57% on 4 values (mark 30%), which misses; their gain in d33, 37% on 6 changes with doping (mark 50%); AlN alloys' coupling, 36% on 7 values (mark 30%) and 65% on 2 changes with doping (mark 50%), which misses; AlN alloys' sound speed, 6% on 5 values (mark 7%) and 20% on 3 changes with doping (mark 50%); AlN alloys' static permittivity, 19% on 8 values (mark 20%); wurtzites' optical permittivity, 12% on 11 values (mark 10%) and 37% on 5 changes with doping (mark 50%), which misses.", "For AlN and its alloys alone, the sizes were off by these amounts: static permittivity −35 to +15% (9 values); constants e −13 to +24% (14 values); constants d −22 to +28% (9 values); coupling −4 to +94% (7 values); stiffness −16 to +14% (19 values); optical permittivity −6 to −3% (3 values).", "Most alloys' measured values are films' or resonators', and laboratories differ by up to about half, so that error may not all be the method's. Strained films, GaN's piezoelectric constants and hosts other than AlN, GaN and ZnO weren't checked against measurements.", "Against denser k-meshes, in three alloys, the semilocal permittivities, stiffnesses and e33 moved by 0.2% at most, and the shears' e by under 2%.", "In 8 polar cells VASP, along our DFT code's patterns of shifts, differed on average by 12.6% in the ions' part of ε33, 1.2% in e33 and 0.3% in C33.", "In 12 nitride alloys, the standard deviation between two or three quasi-random arrangements was 0 to 8% in e33, 1 to 12% in d33f and 0 to 5% in ε33."], "phases": {"wurtzite": {"static_permittivity_33": {"r²SCAN+rVV10": 13.05, "r²SCAN": 13.2, "PBEsol": 14.12, "LDA": 13.78}, "static_permittivity_11": {"r²SCAN+rVV10": 10.57, "r²SCAN": 10.64, "PBEsol": 11.25, "LDA": 11.01}, "optical_permittivity_33": {"r²SCAN+rVV10": 5.41, "r²SCAN": 5.38, "PBEsol": 5.98, "LDA": 5.94}, "optical_permittivity_11": {"r²SCAN+rVV10": 5.21, "r²SCAN": 5.19, "PBEsol": 5.71, "LDA": 5.67}, "e33_C_per_m2": {"r²SCAN+rVV10": 1.94, "r²SCAN": 1.83, "PBEsol": 2.11, "LDA": 2.27}, "e31_C_per_m2": {"r²SCAN+rVV10": -0.43, "r²SCAN": -0.4, "PBEsol": -0.47, "LDA": -0.51}, "e15_C_per_m2": {"r²SCAN+rVV10": -0.16, "r²SCAN": -0.14, "PBEsol": -0.18, "LDA": -0.2}, "d33f_pm_per_V": {"r²SCAN+rVV10": 9.43, "r²SCAN": 8.88, "PBEsol": 11.55, "LDA": 12.06}, "e31f_C_per_m2": {"r²SCAN+rVV10": -1.46, "r²SCAN": -1.35, "PBEsol": -1.72, "LDA": -1.91}, "thickness_coupling_kt2_percent": {"r²SCAN+rVV10": 13.7, "r²SCAN": 12.2, "PBEsol": 16.3, "LDA": 18.3}, "C33_GPa": {"r²SCAN+rVV10": 205, "r²SCAN": 206, "PBEsol": 183, "LDA": 188}, "C11_GPa": {"r²SCAN+rVV10": 269, "r²SCAN": 266, "PBEsol": 254, "LDA": 269}, "C12_GPa": {"r²SCAN+rVV10": 118, "r²SCAN": 114, "PBEsol": 116, "LDA": 125}, "C13_GPa": {"r²SCAN+rVV10": 109, "r²SCAN": 106, "PBEsol": 108, "LDA": 116}, "C44_GPa": {"r²SCAN+rVV10": 95, "r²SCAN": 95, "PBEsol": 89, "LDA": 93}, "sound_speed_along_c_km_per_s": {"r²SCAN+rVV10": 8.55, "r²SCAN": 8.52, "PBEsol": 8.19, "LDA": 8.29}, "gap_eV": {"r²SCAN+rVV10": 1.61, "r²SCAN": 1.62, "PBEsol": 1.37, "LDA": 1.33, "HSE06": 2.5}, "lattice_constants_A": {"r²SCAN+rVV10": [3.315, 4.998], "r²SCAN": [3.319, 5.013], "PBEsol": [3.32, 4.982], "LDA": [3.294, 4.928]}, "what_explains_them_in_r²SCAN+rVV10": {"c_over_a": 1.508, "mean_u": 0.396, "least_and_most_buckling_of_a_column_A": [0.11, 0.67], "volume_per_cation_site_A3": 23.78, "density_g_per_cm3": 3.258, "by_element": {"Al": {"coordination": 3.9, "bond_A": 1.918, "bader_charge_e": 2.48, "born_charge_11_33_e": [2.68, 2.81], "shift_against_N_pm_per_MV_per_cm": 0.32, "shift_against_N_pm_per_percent_of_strain": 1.0}, "Ca": {"coordination": 4.2, "bond_A": 2.297, "bader_charge_e": 1.44, "born_charge_11_33_e": [2.17, 2.3], "shift_against_N_pm_per_MV_per_cm": 0.41, "shift_against_N_pm_per_percent_of_strain": 2.04}, "Ti": {"coordination": 3.8, "bond_A": 1.937, "bader_charge_e": 2.02, "born_charge_11_33_e": [3.38, 3.65], "shift_against_N_pm_per_MV_per_cm": 0.36, "shift_against_N_pm_per_percent_of_strain": 1.6}, "N": {"coordination": 3.5, "bond_A": 1.933, "bader_charge_e": -2.23, "born_charge_11_33_e": [-2.71, -2.86]}}, "mean_stress_in_the_plane_GPa": 5.9, "effective_polar_frequency_11_33_per_cm": [554, 487], "ions'_part_of_the_permittivity_33": {"linear": 7.64, "between fields of ±1 MV/cm": 7.64}, "with_the_ions_clamped": {"e33_C_per_m2": -0.49, "C33_GPa": 352}, "ions'_part_of_e33_C_per_m2": {"linear": 2.43, "between strains of ±0.5%": 2.43}}}}, "changes": {"from": "AlN with Ca on 16.7% of the cation sites and Ti on 16.7% of the cation sites, as a (0001) film at 0% biaxial strain", "the wurtzite phase's static permittivity along c": {"r²SCAN+rVV10": 0.37, "r²SCAN": 0.25, "PBEsol": 0.57, "LDA": 0.63, "methods_agree_on_the_sign": "yes"}, "the wurtzite phase's e33, in C/m²": {"r²SCAN+rVV10": 0.45, "r²SCAN": 0.46, "PBEsol": 0.49, "LDA": 0.52, "methods_agree_on_the_sign": "yes"}, "the wurtzite phase's d33 with its plane clamped, in pm/V": {"r²SCAN+rVV10": 3.31, "r²SCAN": 3.21, "PBEsol": 4.27, "LDA": 4.47, "methods_agree_on_the_sign": "yes"}, "the wurtzite phase's thickness coupling kt², in %": {"r²SCAN+rVV10": 6.2, "r²SCAN": 5.8, "PBEsol": 7.4, "LDA": 8.1, "methods_agree_on_the_sign": "yes"}, "the wurtzite phase's C33, in GPa": {"r²SCAN+rVV10": -38, "r²SCAN": -36, "PBEsol": -39, "LDA": -42, "methods_agree_on_the_sign": "yes"}}, "r²SCAN+rVV10_structure_of_the_wurtzite_phase": {"cell_A": [[9.945, 0.0, 0.0], [0.0, 11.483, 0.0], [0.0, 0.0, 9.996]], "fractional_positions": {"Al": "0.9969 0.0062 0.0015; 0.1685 0.2436 0.0038; 0.0027 0.1577 0.2511; 0.9937 0.0043 0.5036; 0.1585 0.2571 0.5045; 0.9972 0.1717 0.7506; 0.1569 0.4168 0.7452; 0.9840 0.6707 0.2599; 0.1582 0.9215 0.2534; 0.9940 0.4988 0.5104; 0.9919 0.6660 0.7415; 0.1540 0.9132 0.7508; 0.3297 0.1625 0.2599; 0.5069 0.4121 0.2601; 0.5071 0.2511 0.4980; 0.3359 0.5002 0.0173; 0.5065 0.7353 0.0041; 0.5115 0.9210 0.2621; 0.5182 0.7516 0.4982; 0.5133 0.9002 0.7488; 0.8379 0.2510 0.9962; 0.6700 0.1619 0.2581; 0.6728 0.0000 0.5052; 0.8355 0.2449 0.5022; 0.6727 0.1715 0.7438; 0.8357 0.4148 0.7469; 0.6627 0.4931 0.0035; 0.8306 0.9230 0.2628; 0.6760 0.4995 0.5014; 0.8302 0.7556 0.5094; 0.6747 0.6626 0.7485; 0.8404 0.9278 0.7468", "Ca": "0.1620 0.4086 0.2368; 0.3386 0.9889 0.9868; 0.3352 0.9931 0.4916; 0.3325 0.1593 0.7314; 0.5063 0.4204 0.7438; 0.3341 0.6911 0.7521; 0.6643 0.0091 0.9862; 0.8259 0.7598 0.9811", "Ti": "0.9969 0.4995 0.9896; 0.1584 0.7462 0.0129; 0.1505 0.7513 0.4915; 0.5012 0.2581 0.0091; 0.3395 0.6700 0.2419; 0.3248 0.4989 0.4976; 0.8319 0.4122 0.2465; 0.6734 0.6662 0.2516", "N": "0.9946 0.9978 0.1957; 0.1649 0.2183 0.1890; 0.9981 0.1668 0.4420; 0.1543 0.4238 0.4596; 0.0060 0.0101 0.6907; 0.1388 0.2643 0.6913; 0.0033 0.1718 0.9441; 0.1691 0.4172 0.9626; 0.9709 0.5175 0.1821; 0.1515 0.7483 0.2097; 0.9842 0.6592 0.4491; 0.1313 0.9055 0.4379; 0.9960 0.5014 0.7029; 0.1302 0.7600 0.6755; 0.0196 0.6536 0.9316; 0.1383 0.8970 0.9469; 0.3353 0.9922 0.2326; 0.5045 0.2481 0.2103; 0.3288 0.1969 0.4477; 0.5104 0.4210 0.4518; 0.3322 0.9544 0.7229; 0.5248 0.2400 0.6771; 0.3405 0.1909 0.9589; 0.4941 0.4217 0.9789; 0.3582 0.5095 0.2125; 0.5100 0.7512 0.2023; 0.3363 0.6753 0.4433; 0.5331 0.9037 0.4443; 0.3056 0.4997 0.6789; 0.5356 0.7478 0.6779; 0.3289 0.6647 0.9953; 0.5149 0.8760 0.9323; 0.6706 0.0030 0.2158; 0.8375 0.2475 0.1920; 0.6749 0.1668 0.4448; 0.8380 0.4126 0.4394; 0.6720 0.0035 0.6986; 0.8372 0.2525 0.6926; 0.6693 0.2023 0.9348; 0.8306 0.4161 0.9447; 0.6682 0.4933 0.2000; 0.8287 0.7572 0.2175; 0.6757 0.6615 0.4404; 0.8360 0.9183 0.4557; 0.7015 0.5111 0.6823; 0.8346 0.7539 0.7037; 0.6442 0.6406 0.9388; 0.8552 0.9399 0.9261"}}, "run_times": ["one phase's search with PET-MAD, and its r²SCAN+rVV10 relaxations in our DFT code, 2 runs (96 atoms): 181 to 259 s each on 8 vCPUs (AMD EPYC).", "one phase's r²SCAN+rVV10 relaxations in our DFT code as a clamped film, with starts and steps from PET-MAD (96 atoms): 101 s on 8 vCPUs (AMD EPYC).", "r²SCAN+rVV10 relaxations and responses to fields and strains, for 1 phase, in our DFT code (96 atoms): 980 s on 16 vCPUs (Intel Xeon).", "the phases relaxed again in r²SCAN, in our DFT code, with steps from PET-MAD (96 atoms): 53 s on 8 vCPUs (AMD EPYC).", "r²SCAN relaxations and responses to fields and strains, for 1 phase, in our DFT code (96 atoms): 642 s on 16 vCPUs (Intel Xeon).", "the phases relaxed again in PBEsol, in our DFT code, with steps from PET-MAD (96 atoms): 56 s on 8 vCPUs (AMD EPYC).", "PBEsol relaxations and responses to fields and strains, for 1 phase, in our DFT code (96 atoms): 476 s on 16 vCPUs (Intel Xeon 6975P-C).", "the phases relaxed again in LDA, in our DFT code, with steps from PET-MAD (96 atoms): 225 s on 8 vCPUs (Intel Xeon).", "LDA relaxations and responses to fields and strains, for 1 phase, in our DFT code (96 atoms): 317 s on 16 vCPUs (AMD EPYC).", "HSE06 single points in our DFT code, with a search for lower electronic states (96 atoms): 339 s on 16 vCPUs (AMD EPYC 9755)."]}